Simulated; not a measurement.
{"series": "Al through openings in monolayer 1T-PtSe₂", "what_changes": "the opening", "about": "These values are gathered from the members' own records, and the series may have further members that aren't given here. A pair of members is compared in the methods that have both. The methods disagree on it if two put it in opposite orders, each by more than any stated margin, and it's otherwise too close to tell if one is within that margin. Signs are counted likewise. A percentage is null where the mean size is within the margin. Agreement between methods doesn't show that they're right.", "quantities": [{"quantity": "the barrier for one neutral atom to pass through, from where it lands on the upper face (0 where it falls into the opening; a low one can hide a deep trap, as it leaves out the energy to get away), in eV", "methods_and_checks": ["Plane-wave PAW DFT in our DFT code, on a neutral, free-standing sheet. r²SCAN+rVV10 (in TaS₂ and NbS₂, rev-vdW-DF2) relaxed the minima and paths, which the learned potential PET-MAD-S 1.6 proposed, and the other functionals are single points at its structures. The barriers are unchecked, as we found no measured one for a metal's passage through a known opening. Against related measurements, mostly on supported sheets or bulk crystals, r²SCAN+rVV10 missed two of our marks. Taking a top under the free atom's energy plus 0.3 eV as passable, it gave 4 of 5 reported outcomes (3 of them inferred with DFT's help), but not the only one that was blocked, Au at bilayer silica. For K on graphene it gave a binding 46% (0.46 eV) stronger, and a height just over 7% lower, than those on graphite, against marks of 25% and 7%. It met our marks on 6 bond lengths in graphene's holes (1.2% off on average; 4 are EXAFS fits of N-doped carbon powders) and on adatoms' sites and magnetism (5 of 6 right, but not Co's site). The search can miss a lower path or minimum. A second one, with other random starts and twice the effort, moved 5 of 58 random cases' barriers by over 0.1 eV: one down by 0.4 eV (53%), and four up by 8 to 14%. Another learned potential led DFT to a barrier over 0.1 eV lower in 2 of 27 (by 4 to 5%), and to such a deeper minimum in 1 of 28 (by 7% of its binding). Cells about twice as large moved 10 barriers by 0.05 eV on average (1.5% of their mean, but 45% of the smallest), and their binding energies by up to 7%, though the cases that depend most on the k-mesh weren't among them. In 4 cases VASP, on the same structures, differed by up to 0.02 eV in the barrier (at most 8%) and up to 0.13 eV in the binding energy (29% of that one)."], "members": [{"member": "no defect", "note": "From above the atom can stop at a height of 2.8 Å, but a way that never rises more than 0.1 eV above that leads on to a minimum that is 2.14 eV lower, in r²SCAN+rVV10 on the coarser k-mesh. So that minimum is taken as the landing. In its deepest minimum the guest has taken the site of one Pt, which it has pushed 1.6 Å away. That minimum still counts, as that atom keeps at least half of its bonds. The finer k-mesh moved r²SCAN+rVV10's binding energy from 4.45 to 4.18 eV, so it probably depends on the cell's size too.", "r²SCAN+rVV10": 2.27, "HSE06+rVV10": 2.13, "rev-vdW-DF2": 2.14, "RPBE": 2.2}, {"member": "one Pt vacancy", "note": "A trap lies on the path, out of which the atom has to climb about 4.2 eV in r²SCAN+rVV10, more than the barrier from above. On the way from below the atom meets a trap, out of which it has to climb about 5.0 eV in r²SCAN+rVV10, more than the barrier from that side. ", "r²SCAN+rVV10": 0.25, "HSE06+rVV10": 0.22, "rev-vdW-DF2": 0.21, "RPBE": 0.23}, {"member": "one Se vacancy in the upper face", "note": "The finer k-mesh moved r²SCAN+rVV10's binding energy from 4.53 to 4.81 eV, so it probably depends on the cell's size too. On that mesh the guest leaves a band partly filled, which at this coverage costs an energy that a lone atom wouldn't pay. The finer k-mesh moved r²SCAN+rVV10's barrier from 2.00 to 2.63 eV, so it probably depends on the cell's size too. On that mesh the guest leaves a band partly filled, which at this coverage costs an energy that a lone atom wouldn't pay.", "r²SCAN+rVV10": 2.63, "HSE06+rVV10": 2.83, "rev-vdW-DF2": 2.38, "RPBE": 2.18}, {"member": "two Se vacancies, one in each face and as close as they can be", "r²SCAN+rVV10": 0.88, "HSE06+rVV10": 0.9, "rev-vdW-DF2": 0.77, "RPBE": 0.73}], "agreement": {"margin": 0.1, "all methods": {"on_each_member's_sign": {"agree": 4, "disagree": 0}, "on_each_pair's_order": {"agree": 5, "disagree": 0, "too_close_to_tell": 1}}, "HSE06+rVV10 against r²SCAN+rVV10": {"on_each_member's_sign": {"agree": 4, "disagree": 0}, "on_each_pair's_order": {"agree": 6, "disagree": 0}, "mean_difference": 0.0125, "mean_absolute_difference_as_percent_of_the_mean_size": 6.5, "mean_absolute_difference_in_changes_between_members_as_percent_of_their_mean_size": 12.5}, "rev-vdW-DF2 against r²SCAN+rVV10": {"on_each_member's_sign": {"agree": 4, "disagree": 0}, "on_each_pair's_order": {"agree": 6, "disagree": 0}, "mean_difference": -0.132, "mean_absolute_difference_as_percent_of_the_mean_size": 8.8, "mean_absolute_difference_in_changes_between_members_as_percent_of_their_mean_size": 7.6}, "RPBE against r²SCAN+rVV10": {"on_each_member's_sign": {"agree": 4, "disagree": 0}, "on_each_pair's_order": {"agree": 5, "disagree": 0, "too_close_to_tell": 1}, "mean_difference": -0.172, "mean_absolute_difference_as_percent_of_the_mean_size": 11.4, "mean_absolute_difference_in_changes_between_members_as_percent_of_their_mean_size": 16.1}}}, {"quantity": "the atom's binding energy in the deepest minimum that was found at the opening with the sheet's atoms in their places, from the free atom (positive where it binds), in eV", "methods_and_checks": ["Plane-wave PAW DFT in our DFT code, on a neutral, free-standing sheet. r²SCAN+rVV10 (in TaS₂ and NbS₂, rev-vdW-DF2) relaxed the minima and paths, which the learned potential PET-MAD-S 1.6 proposed, and the other functionals are single points at its structures. The barriers are unchecked, as we found no measured one for a metal's passage through a known opening. Against related measurements, mostly on supported sheets or bulk crystals, r²SCAN+rVV10 missed two of our marks. Taking a top under the free atom's energy plus 0.3 eV as passable, it gave 4 of 5 reported outcomes (3 of them inferred with DFT's help), but not the only one that was blocked, Au at bilayer silica. For K on graphene it gave a binding 46% (0.46 eV) stronger, and a height just over 7% lower, than those on graphite, against marks of 25% and 7%. It met our marks on 6 bond lengths in graphene's holes (1.2% off on average; 4 are EXAFS fits of N-doped carbon powders) and on adatoms' sites and magnetism (5 of 6 right, but not Co's site). The search can miss a lower path or minimum. A second one, with other random starts and twice the effort, moved 5 of 58 random cases' barriers by over 0.1 eV: one down by 0.4 eV (53%), and four up by 8 to 14%. Another learned potential led DFT to a barrier over 0.1 eV lower in 2 of 27 (by 4 to 5%), and to such a deeper minimum in 1 of 28 (by 7% of its binding). Cells about twice as large moved 10 barriers by 0.05 eV on average (1.5% of their mean, but 45% of the smallest), and their binding energies by up to 7%, though the cases that depend most on the k-mesh weren't among them. In 4 cases VASP, on the same structures, differed by up to 0.02 eV in the barrier (at most 8%) and up to 0.13 eV in the binding energy (29% of that one)."], "members": [{"member": "no defect", "note": "In its deepest minimum the guest has taken the site of one Pt, which it has pushed 1.6 Å away. That minimum still counts, as that atom keeps at least half of its bonds. The finer k-mesh moved r²SCAN+rVV10's binding energy from 4.45 to 4.18 eV, so it probably depends on the cell's size too.", "r²SCAN+rVV10": 4.18, "HSE06+rVV10": 4.07, "rev-vdW-DF2": 3.81, "RPBE": 3.52}, {"member": "one Pt vacancy", "r²SCAN+rVV10": 7.82, "HSE06+rVV10": 7.96, "rev-vdW-DF2": 6.96, "RPBE": 6.6}, {"member": "one Se vacancy in the upper face", "note": "The finer k-mesh moved r²SCAN+rVV10's binding energy from 4.53 to 4.81 eV, so it probably depends on the cell's size too. On that mesh the guest leaves a band partly filled, which at this coverage costs an energy that a lone atom wouldn't pay. The finer k-mesh moved r²SCAN+rVV10's barrier from 2.00 to 2.63 eV, so it probably depends on the cell's size too. On that mesh the guest leaves a band partly filled, which at this coverage costs an energy that a lone atom wouldn't pay.", "r²SCAN+rVV10": 4.81, "HSE06+rVV10": 4.91, "rev-vdW-DF2": 4.27, "RPBE": 3.66}, {"member": "two Se vacancies, one in each face and as close as they can be", "r²SCAN+rVV10": 5.19, "HSE06+rVV10": 5.26, "rev-vdW-DF2": 4.6, "RPBE": 4.0}], "agreement": {"margin": 0.1, "all methods": {"on_each_member's_sign": {"agree": 4, "disagree": 0}, "on_each_pair's_order": {"agree": 6, "disagree": 0}}, "HSE06+rVV10 against r²SCAN+rVV10": {"on_each_member's_sign": {"agree": 4, "disagree": 0}, "on_each_pair's_order": {"agree": 6, "disagree": 0}, "mean_difference": 0.05, "mean_absolute_difference_as_percent_of_the_mean_size": 1.9, "mean_absolute_difference_in_changes_between_members_as_percent_of_their_mean_size": 6.9}, "rev-vdW-DF2 against r²SCAN+rVV10": {"on_each_member's_sign": {"agree": 4, "disagree": 0}, "on_each_pair's_order": {"agree": 6, "disagree": 0}, "mean_difference": -0.59, "mean_absolute_difference_as_percent_of_the_mean_size": 10.7, "mean_absolute_difference_in_changes_between_members_as_percent_of_their_mean_size": 13.5}, "RPBE against r²SCAN+rVV10": {"on_each_member's_sign": {"agree": 4, "disagree": 0}, "on_each_pair's_order": {"agree": 6, "disagree": 0}, "mean_difference": -1.06, "mean_absolute_difference_as_percent_of_the_mean_size": 19.2, "mean_absolute_difference_in_changes_between_members_as_percent_of_their_mean_size": 15.2}}}]}